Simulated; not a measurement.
{"formula": "CdS", "space_group": "Pmmn", "property": "relaxed structure and formation energy", "method": {"name": "r²SCAN+rVV10", "program": "dft"}, "notes": ["A learned potential took the relaxation's first steps, and DFT finished it. No distortion of lower symmetry was looked for, except any that an order of spins or orbitals brings, so the crystal may be unstable against one.", "The hull is built from a list of measured and predicted phases of these elements, in the same method. Most of those were relaxed by a learned potential and then loosely by DFT, which in a few left the potential's cell as it was.", "A label such as Cd1 counts that element's sites, in the structure's order.", "The formation energy is relative to hcp Cd and orthorhombic S₈.", "The gap in r²SCAN+rVV10 is typically 20 to 30% too narrow, by our tests."], "structure": {"origin_choice": 2, "cell": {"a": 4.163, "b": 12.899, "c": 6.083}, "sites": [["Cd", "2a", 0.25, 0.25, 0.0881], ["Cd", "4e", 0.25, 0.6044, 0.4188], ["S", "2b", 0.25, 0.75, 0.1473], ["S", "4e", 0.25, 0.0945, 0.3406]], "relaxed_in": "r²SCAN+rVV10", "before_relaxation": {"source": "a calculated one from the Alexandria database", "space_group": "Pmmn", "origin_choice": 2, "cell": {"a": 4.22, "b": 12.985, "c": 6.233}, "sites": [["Cd", "2a", 0.25, 0.25, 0.0947], ["Cd", "4e", 0.25, 0.6048, 0.4119], ["S", "2b", 0.25, 0.75, 0.1393], ["S", "4e", 0.25, 0.0964, 0.3523]]}}, "values": {"formation_energy_eV_per_atom": -0.685, "energy_above_hull_meV_per_atom": 101, "cohesive_energy_eV_per_atom": 2.89, "band_gap_eV": 1.58, "gap_is_direct": true, "least_direct_gap_eV": 1.58, "density_g_per_cm3": 4.41, "volume_Å3_per_atom": 27.22, "magnetic_order": "none", "dimensions_of_bonding": 3, "is_polar": false, "nearest_neighbours_Å": {"Cd–S": 2.5}, "neighbours": {"Cd1": "4 S at 2.53 Å [CdS₄ tetrahedron]", "Cd2": "4 S (1 at 2.50, 2 at 2.55 and 1 at 2.61 Å) [CdS₄, with angles of 93, 110, 115 and 128°]", "S1": "4 Cd (2 at 2.50 and 2 at 2.53 Å)", "S2": "4 Cd (1 at 2.53, 2 at 2.55 and 1 at 2.61 Å)"}, "shortest_distances_of_other_pairs_Å": {"Cd–Cd": 3.54}, "lowest_mixture_of_other_formulas": [{"formula": "CdS2", "space_group": "Pa-3", "share_of_atoms": 0.5, "formation_energy_eV_per_atom": -0.504, "structure_is_from": "the Materials Project"}, {"formula": "Cd2S", "space_group": "P3m1", "share_of_atoms": 0.5, "formation_energy_eV_per_atom": -0.277, "structure_is_from": "the Materials Project"}], "energy_above_that_mixture_meV_per_atom": -295}, "measured": ["Measured on CdS (P63mc): band gap 2.4 eV (295 K).", "Measured on CdS (P63mc): band gap 2.42 eV (bulk).", "Measured on CdS (wurtzite, P63mc): band gap 2.42 eV (at Γ).", "Measured on CdS (greenockite, P63mc): band gap 2.4 eV.", "Measured on CdS (hexagonal, P63mc): band gap 2.42 eV.", "Measured on CdS (phase not stated): cohesive energy 132 kcal/mol, or 2.86 eV per atom (four-coordinate structure).", "Measured on CdS (P63mc): cohesive energy 538 kJ/mol (heats of formation).", "Measured on CdS (P63mc): cohesive energy 132 kcal/mol.", "Measured on CdS (wurtzite, zincblende): density 4.82 g/cm³ (300 K).", "Measured on CdS (greenockite, hexagonal, P63mc): density 4.82 g/cm³.", "Measured on CdS (P63mc): formation enthalpy -0.746 eV/atom (298 K).", "Measured on CdS (P63mc): formation enthalpy -161.9 kJ/mol (single crystal, 298 K).", "Measured on CdS (α (hexagonal), P63mc): formation enthalpy -162 kJ/mol (298 K).", "Measured on CdS (F-43m): volume 24.81 Å³/atom (diffraction)."], "notes_on_the_results": {"notes": ["Through its 4 S, Cd1 shares corners with 12 Cd (Cd–S–Cd 108 to 153°). Through its 4 S, Cd2 shares edges with 2 Cd, and corners with 8 Cd (Cd–S–Cd 97 to 153°).", "The crystal lies 101 meV per atom above another structure of this formula, a measured one (COD 1011054) in space group P6_3mc. That structure has a formation energy of −0.786 eV per atom and 25.0 Å³ per atom, and is listed with 4 atoms in its primitive cell. On its own mesh of k-points, that structure's gap is 1.6 eV in r²SCAN+rVV10.", "No moments survive from a start with parallel spins.", "The band gap is direct, at Γ."], "on_the_method": {"known_error": "On compounds with a large volume per atom in our tests, it missed measured formation enthalpies by 0.06 eV per atom and volumes by 1.7% on average. Its competing phases and elements may have used any of our builds. Put on one zero, their energies agreed within 0.13 meV per atom in nine of ten, but about one magnetic run in fifty ended in another state."}}, "run_times": {"relaxation_and_ground_state": ["The learned potential PET-MAD, first guess at the structure, which DFT may not use (12 atoms): 19 s on 4 vCPUs (AMD EPYC).", "r²SCAN+rVV10 single point, 2 runs (12 atoms): 16 s (30 k-points, spin-polarised) and 21 s (150 k-points) on 4 vCPUs (AMD EPYC).", "r²SCAN+rVV10 relaxation (12 atoms, 30 k-points, 5 steps): 18 s on 4 vCPUs (AMD EPYC).", "r²SCAN+rVV10 single point with band energies (12 atoms, 30 k-points, bands at 72 k-points): 9 s on 16 vCPUs (AMD EPYC).", "r²SCAN+rVV10 single point with band energies (12 atoms, 30 k-points, bands at 4 k-points): 11 s on 4 vCPUs (AMD EPYC).", "Together these used 8.1 vCPU-minutes."]}}